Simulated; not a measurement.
{"conductor": "Ti (hcp)", "space_group": "P6_3/mmc (194)", "shape": "a free-standing wire along [2-1-10]", "atoms_in_the_bare_cut's_repeat": "Ti14", "nominal_diameter_nm_at_r²SCAN's_lattice": 1.03, "series": ["The wires of Ti (hcp) along [2-1-10]"], "about": "The ballistic conductance counts the channels that are open along the current, with the atoms at rest. It's the most that this perfect periodic structure could pass, with ideal contacts, and isn't a resistivity: a real line conducts far less once it's longer than a mean free path, and roughness can scatter its surface's states most.", "method": "Plane-wave PAW DFT in VASP, in r²SCAN, PBEsol and RPBE, at 450 eV, with the datasets Ti_pv, about 11 Å of vacuum and no dipole correction. The structure is r²SCAN's, and in PBEsol and RPBE it's scaled evenly to that method's own bulk volume, without being relaxed again. The self-consistent run, which gives the work function, has a Gaussian smearing of 0.06 eV, and k-points that span 60 Å or more. In its fixed potential we took the bands and their slopes at 66 k-points in r²SCAN, on a mesh that is 3 times as fine near the Fermi level. Our own script then continued each level linearly across its cell of that mesh, found the chemical potential at 300 K, and averaged the number of open channels over the electrons' energies. The bulk's values are calculated likewise, along the same direction. The nominal diameter and cross-section are those of a cylinder that holds the conductor's atoms at the bulk's mean volume for an atom. The excess energy is at 0 K, over as much of the bulk crystal as its atoms make. 1 fΩ m² is 10⁻¹⁵ Ω m², and one quantum is 77.5 µS.", "structure_found_by": "Of the round cuts of about this diameter through the crystal, we took the one that breaks the fewest bonds for its girth, by a count of bonds and not by DFT. It keeps r²SCAN's bulk lattice along its axis, in the shortest repeat. PBEsol relaxed all its atoms, both as cut and from a shaken start with no symmetry. The shaken one ended 0.015 eV lower, and r²SCAN then relaxed that. Longer repeats and other packings weren't searched, so it needn't be the lowest form, and a real wire might reconstruct or break up. r²SCAN's relaxation has 0.1 eV of smearing, and k-points that span 80 Å or more. With those it also tried a start with parallel moments and one with mixed signs, and larger moments where a start didn't settle. The cell is 0.393 eV lower with moments, so it was relaxed again with them, and the other methods start from those. Each method's final run also started from larger moments, whose state is taken, with no further relaxation, if it's over 3 meV lower. r²SCAN was also searched again with its final run's settings, from parallel and mixed moments, and the lowest settled state is taken if it's over 3 meV lower, in that method alone and with no further relaxation. Another magnetic order may be lower still.", "tests": "Our sums gave free electrons' exact conductance within 1% in one, two and three dimensions, but they can miscount at a node or a small gap, usually upwards, unless the mesh there is very fine. Several metals' bulk conductances are within about 1% of those that a second code, our DFT code, gave by another method, and CoSi's and CuAl2's within 3%. A finer mesh moved most tested bulks' by at most about 1%. In six wires, of Cu, Ru, Mo, NiAl, CoSi and NbAs, a cutoff of 600 eV, 5 Å more vacuum or denser k-points in the self-consistent run moved r²SCAN's conductance by at most 1.3%, its excess energy by 0.2% and its work function by 0.09 eV (2%). Two other settings matter more. ", "lab_check": "The conductance hasn't been checked against measurements. The work functions missed our check, on 24 clean faces of ten elements, in films of 1.5 nm or more, against Derry, Kern and Worth's recommended values (as arXiv:1902.07811 quotes them). On average r²SCAN's were 0.28 eV (5.9%) off, PBEsol's 0.20 eV (4.2%) and RPBE's 0.41 eV (8.7%), mostly too low, where our mark was 5%. Their changes between faces were 38 to 43% off, against a mark of 35%, though about 89% had the right sign.", "doubts": ["Some of these results are doubtful; see the notes after them."], "results": {"r²SCAN": {"ballistic_conductance_along": {"[2-1-10]": {"in_quanta_of_2e2_over_h": 8.06, "per_area_of_the_cross_section_per_fOhm_m2": 0.756, "the_bulk's_per_fOhm_m2": 0.612, "over_the_bulk's": 1.24, "quanta_with_the_chemical_potential_shifted_by_eV": {"-0.2": 9.78, "-0.1": 9.24, "+0.1": 5.93, "+0.2": 5.54}, "percent_in_the_up_spin": 56, "conductivity_over_the_bulk's_if_all_states_had_one_lifetime": 1.12}}, "density_of_states_at_the_chemical_potential_per_eV_and_atom_of_the_conductor": 1.1, "the_bulk's_density_of_states": 0.801, "work_function_eV": 3.79, "excess_energy_eV_per_atom": 0.887, "excess_energy_per_nominal_surface_J_m2": 2.11, "moments_in_the_atoms'_spheres_muB": {"least": -0.98, "most": 1.18, "sum": 3.65}}, "PBEsol": {"lengths_scaled_by": 0.9885, "ballistic_conductance_along": {"[2-1-10]": {"in_quanta_of_2e2_over_h": 8.68, "per_area_of_the_cross_section_per_fOhm_m2": 0.834, "the_bulk's_per_fOhm_m2": 0.653, "over_the_bulk's": 1.28, "quanta_with_the_chemical_potential_shifted_by_eV": {"-0.2": 9.49, "-0.1": 9.2, "+0.1": 8.94, "+0.2": 10.3}, "percent_in_the_up_spin": 57, "conductivity_over_the_bulk's_if_all_states_had_one_lifetime": 0.853}}, "density_of_states_at_the_chemical_potential_per_eV_and_atom_of_the_conductor": 1.61, "the_bulk's_density_of_states": 0.924, "work_function_eV": 3.8, "excess_energy_eV_per_atom": 0.926, "excess_energy_per_nominal_surface_J_m2": 2.25, "moments_in_the_atoms'_spheres_muB": {"least": -0.34, "most": 0.72, "sum": 2.79}}, "RPBE": {"lengths_scaled_by": 1.0106, "ballistic_conductance_along": {"[2-1-10]": {"in_quanta_of_2e2_over_h": 8.19, "per_area_of_the_cross_section_per_fOhm_m2": 0.753, "the_bulk's_per_fOhm_m2": 0.62, "over_the_bulk's": 1.21, "quanta_with_the_chemical_potential_shifted_by_eV": {"-0.2": 10.2, "-0.1": 9.37, "+0.1": 7.99, "+0.2": 8.69}, "percent_in_the_up_spin": 60, "conductivity_over_the_bulk's_if_all_states_had_one_lifetime": 0.966}}, "density_of_states_at_the_chemical_potential_per_eV_and_atom_of_the_conductor": 1.25, "the_bulk's_density_of_states": 0.956, "work_function_eV": 3.61, "excess_energy_eV_per_atom": 0.801, "excess_energy_per_nominal_surface_J_m2": 1.86, "moments_in_the_atoms'_spheres_muB": {"least": -0.63, "most": 0.89, "sum": 3.25}}}, "agreement_on_the_conductance_per_area": {"[2-1-10]": {"range_across_methods_as_percent_of_their_mean": 10, "it_is": "above the bulk's in every method"}}, "inside_the_wire": {"about": "In r²SCAN. The shares of the conductance along [2-1-10] weigh each state by its projections on the atoms' spheres, which favour d orbitals.", "a_bond_joins_atoms_of_the_ideal_cut_within_A": 3.45, "percent_of_the_bulk's_bonds_lost": 25, "mean_change_in_a_bond's_length_percent": -1.9, "widest_distance_across_between_nuclei_A": 9.5, "percent_of_atoms_that_lost_a_bond": 71, "percent_of_the_conductance_on_those": 77}, "structure_in_r²SCAN": {"repeat_A": [[2.9357, 0.0, 0.0]], "currents'_directions": {"[2-1-10]": [1.0, 0.0, 0.0]}, "atoms_A": [["Ti", 1.482, 4.302, 10.114], ["Ti", 1.481, 6.051, 7.78], ["Ti", 0.025, 6.838, 10.138], ["Ti", 0.026, 3.515, 7.76], ["Ti", 1.47, 4.312, 5.551], ["Ti", 1.472, 6.035, 12.35], ["Ti", -0.023, 1.886, 10.158], ["Ti", -0.017, 8.465, 7.731], ["Ti", 0.006, 6.741, 5.584], ["Ti", 0.011, 3.607, 12.314], ["Ti", 1.467, 9.195, 10.119], ["Ti", 1.466, 1.151, 7.767], ["Ti", -0.033, 1.885, 5.531], ["Ti", -0.032, 8.463, 12.367]], "their_moments_muB": [-0.14, -0.14, 0.0, 0.01, -0.3, -0.29, 1.09, 1.08, 1.17, 1.18, -0.98, -0.97, 0.95, 0.96]}, "notes_on_the_results": {"doubts": ["A start with moments didn't settle or gave no result, so a lower magnetic state may be missed.", "It has moments in r²SCAN, unlike the bulk in these runs. r²SCAN tends to overestimate a metal's moments, so they may be too large or spurious.", "In r²SCAN a start from larger moments didn't settle or gave no result."]}, "run_times": ["r²SCAN relaxation of a bulk crystal, in VASP, 2 runs (2 atoms): 20 to 37 s each on 16 vCPUs (Intel Xeon).", "r²SCAN bands of a bulk crystal, in VASP (2 atoms): 178 s on 16 vCPUs (AMD EPYC).", "PBEsol relaxation of a bulk crystal, in VASP, 2 runs (2 atoms): 11 to 24 s each on 16 vCPUs (AMD EPYC, Intel Xeon).", "PBEsol bands of a bulk crystal, in VASP (2 atoms): 70 s on 16 vCPUs (AMD EPYC).", "RPBE relaxation of a bulk crystal, in VASP, 2 runs (2 atoms): 8 to 22 s each on 16 vCPUs (AMD EPYC, Intel Xeon).", "RPBE bands of a bulk crystal, in VASP (2 atoms): 111 s on 16 vCPUs (Intel Xeon).", "PBEsol relaxation of a wire, in VASP, 2 runs (14 atoms): 364 to 515 s each on 32 vCPUs (AMD EPYC, Intel Xeon).", "r²SCAN relaxation of a wire, in VASP, 2 runs (14 atoms): 492 to 835 s each on 32 vCPUs (AMD EPYC, Intel Xeon).", "r²SCAN single point of a wire, in VASP, 6 runs (14 atoms): 548 to 20,809 s each on 32 vCPUs (AMD EPYC, Intel Xeon).", "r²SCAN relaxation of a wire, in VASP, which ended unfinished, 3 runs (14 atoms): 1,404 to 2,642 s each on 32 vCPUs (AMD EPYC).", "r²SCAN bands of a wire, in VASP (14 atoms): 1,916 s on 32 vCPUs (Intel Xeon).", "single point or bands in VASP, with no result: 13,754 s on 32 vCPUs (Intel Xeon).", "r²SCAN single point of a bulk crystal, in VASP (2 atoms): 87 s on 16 vCPUs (AMD EPYC).", "PBEsol bands of a wire, in VASP (14 atoms): 814 s on 32 vCPUs (AMD EPYC).", "PBEsol single point of a wire, in VASP (14 atoms): 335 s on 32 vCPUs (Intel Xeon).", "PBEsol single point of a bulk crystal, in VASP (2 atoms): 44 s on 16 vCPUs (AMD EPYC).", "RPBE bands of a wire, in VASP (14 atoms): 956 s on 32 vCPUs (Intel Xeon).", "RPBE single point of a wire, in VASP (14 atoms): 211 s on 32 vCPUs (Intel Xeon).", "RPBE single point of a bulk crystal, in VASP (2 atoms): 44 s on 16 vCPUs (Intel Xeon)."]}